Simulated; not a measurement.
{"formula": "Ca3As2P", "space_group": "P-62m", "property": "relaxed structure and formation energy", "method": {"name": "r²SCAN+rVV10", "program": "dft", "known_error": "On compounds with a large volume per atom in our tests, it missed measured formation enthalpies by 0.06 eV per atom and volumes by 1.7% on average. Its competing phases and elements may have used any of our builds. Put on one zero, their energies agreed within 0.13 meV per atom in nine of ten, but about one magnetic run in fifty ended in another state."}, "notes": ["A learned potential took the relaxation's first steps, and DFT finished it. No distortion of lower symmetry was looked for, except any that an order of spins or orbitals brings, so the crystal may be unstable against one.", "The hull is built from a list of measured and predicted phases of these elements, in the same method. Most of those were relaxed by a learned potential and then loosely by DFT, which in a few left the potential's cell as it was.", "A label such as Ca1 counts that element's sites, in the structure's order.", "The formation energy is relative to fcc Ca, grey As and black P (measured enthalpies usually start from red P or else from white P, which lies higher).", "Our list of phases has no other structure of this formula, so none was compared."], "caution": "Some of these results are doubtful; see the notes after them.", "values": {"formation_energy_eV_per_atom": -1.292, "energy_above_hull_meV_per_atom": 0, "cohesive_energy_eV_per_atom": 4.01, "band_gap_eV": 0.13, "gap_is_direct": false, "least_direct_gap_eV": 1.34, "density_g_per_cm3": 3.3, "volume_Å3_per_atom": 25.25, "magnetic_order": "none", "dimensions_of_bonding": 3, "is_polar": false, "nearest_neighbours_Å": {"P–P": 2.27, "As–As": 2.54, "Ca–P": 2.93}, "neighbours": {"Ca1": "2 P at 2.97 Å and 4 As at 2.98 Å", "Ca2": "2 P at 2.93 Å and 4 As at 3.01 Å", "As": "1 As at 2.54 Å and 6 Ca (3 at 2.98 and 3 at 3.01 Å)", "P": "1 P at 2.27 Å and 6 Ca (3 at 2.93 and 3 at 2.97 Å)"}, "shortest_distances_of_other_pairs_Å": {"Ca–Ca": 3.87}, "lowest_mixture_of_other_formulas": [{"formula": "CaAs", "space_group": "P-62m", "share_of_atoms": 0.667, "formation_energy_eV_per_atom": -1.292, "structure_is_from": "the Materials Project"}, {"formula": "CaP", "space_group": "P-62m", "share_of_atoms": 0.333, "formation_energy_eV_per_atom": -1.288, "structure_is_from": "the Materials Project"}], "energy_above_that_mixture_meV_per_atom": -1}, "structure": {"cell": {"a": 7.751, "c": 5.824}, "sites": [["Ca", "3f", 0.3063, 0, 0], ["Ca", "3g", 0.6519, 0, 0.5], ["As", "4h", "1/3", "2/3", 0.2181], ["P", "2e", 0, 0, 0.3051]], "relaxed_in": "r²SCAN+rVV10", "before_relaxation": {"source": "a calculated one, made by putting other elements into a structure from the Materials Project or the Crystallography Open Database and relaxing it with the learned potential PET-OMat", "space_group": "P-62m", "cell": {"a": 7.795, "c": 5.898}, "sites": [["Ca", "3f", 0.3059, 0, 0], ["Ca", "3g", 0.6522, 0, 0.5], ["As", "4h", "1/3", "2/3", 0.2161], ["P", "2e", 0, 0, 0.3071]]}}, "notes_on_the_results": {"notes": ["With a gap as narrow as this crystal's, r²SCAN+rVV10 can put the wrong valley lowest, as it does in Ge.", "Through its 4 As and 2 P, each Ca shares edges with 12 Ca, and corners with 6 Ca (Ca–P/As–Ca 166 to 172°).", "No moments survive from a start with parallel spins.", "The band gap is indirect, from Γ to A. The least direct gap lies at A.", "In r²SCAN+rVV10, a gap as narrow as this crystal's is often half the real one, or less."]}, "run_times": {"relaxation_and_ground_state": ["r²SCAN+rVV10 single point, 2 runs (12 atoms): 20 s (36 k-points, spin-polarised) and 22 s (175 k-points) on 4 vCPUs (AMD EPYC).", "r²SCAN+rVV10 relaxation (12 atoms, 80 k-points, 6 steps): 12 s on 16 vCPUs (AMD EPYC).", "r²SCAN+rVV10 single point with band energies (12 atoms, 96 k-points, bands at 65 k-points): 15 s on 16 vCPUs (AMD EPYC).", "r²SCAN+rVV10 single point with band energies (12 atoms, 96 k-points, bands at 22 k-points): 23 s on 4 vCPUs (AMD EPYC).", "Together these used 12 vCPU-minutes."]}}